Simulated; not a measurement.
{"formula": "AlCr4Se8", "space_group": "F-43m", "property": "electric field gradients and quadrupole couplings", "method": {"name": "r²SCAN", "program": "dft", "known_error": "In our tests on 74 crystals, none a known magnet or with a U, 83 quadrupole couplings lay typically 10% from the measured ones, but small ones can be far off, and in four salts with nearly degenerate d orbitals Fe's Mössbauer splittings were mostly 1.6 to 3 times too large."}, "notes": ["The gradients are for atoms at rest. Vzz is the tensor's principal value of largest size. A coupling is the size of eQVzz/h, for the isotope's tabulated quadrupole moment Q (Stone, IAEA, INDC(NDS)-0833, 2021). A site's number counts its element's sites in the structure's order.", "The gradients are those of the magnetic state, whose order, uneven filling of the orbitals or slight distortion can give a site a gradient or an asymmetry that the structure's symmetry forbids. Where it makes a site's atoms differ, the largest is given. An NQR line leaves out the hyperfine field of that order, which would split it.", "The remaining notes are on the crystal's structure and ground state.", "Without a U, r²SCAN can turn an insulating sulfide or selenide with moments into a metal, as r²SCAN did GaV₄S₈ in our tests, though most such metals had no gap in HSE06 either.", "r²SCAN can give a metal moments that are too large, or that the real one lacks, and can choose the wrong order."], "caution": "Some of these results are doubtful; see the notes after them.", "values": {"sites": {"Al": {"Vzz_1e21_V_per_m2": 0.0}, "Cr": {"Vzz_1e21_V_per_m2": -0.17, "asymmetry": 0.0, "Vzz_axis": "along ⟨111⟩", "isotope": "53Cr", "quadrupole_coupling_size_MHz": 0.601, "highest_NQR_line_MHz": 0.3}, "Se1": {"Vzz_1e21_V_per_m2": 10.1, "asymmetry": 0.0}, "Se2": {"Vzz_1e21_V_per_m2": -5.38, "asymmetry": 0.0}}}, "structure": {"cell": {"a": 10.41}, "sites": [["Al", "4a", 0, 0, 0], ["Cr", "16e", 0.3824, 0.3824, 0.3824], ["Se", "16e", 0.1334, 0.1334, 0.1334], ["Se", "16e", 0.6201, 0.6201, 0.6201]], "relaxed_in": "r²SCAN", "starting_structure": "a calculated one, made by putting other elements into a structure from the Materials Project or the Crystallography Open Database and relaxing it with the learned potential PET-OMat"}, "ground_state": {"method": "r²SCAN", "program": "dft", "energy_above_hull_meV_per_atom": 11, "magnetic_order": "ferromagnetic"}, "notes_on_the_results": {"notes": ["Among the atoms of Cr, Vzz lies along 4 different directions.", "By Löwdin's projections, Cr's d orbitals hold 4.75 electrons, and dxy + dx²−y² − (dxz + dyz)/2 − dz² is −0.03, with z along the axis of Vzz. These counts move charge from anions to cations, so they compare only between sites with like neighbours, and to about 0.03 electron. A positive imbalance makes Vzz more positive, but uneven p orbitals, which aren't counted, often outweigh it.", "At Se1 and Se2, a coarser mesh of k-points may change the gradient by up to a quarter, or by 0.04 × 10²¹ V/m² where it is small.", "The remaining notes are on the crystal's structure and ground state.", "The ground state's Fermi level lies about 0.1 eV below a gap of about 0.7 eV, with 1 hole between them for every 13 atoms."]}, "run_times": {"this_property": ["r²SCAN single point with electric field gradients (13 atoms, 9×9×9 k-mesh, spin-polarised): 39 s on 16 vCPUs (AMD EPYC).", "r²SCAN single point with electric field gradients (13 atoms, 7×7×7 k-mesh, spin-polarised): 81 s on 4 vCPUs (AMD EPYC).", "r²SCAN single point (13 atoms, 8×8×8 k-mesh, spin-polarised): 44 s on 16 vCPUs (AMD EPYC).", "Together these used 28 vCPU-minutes."]}}